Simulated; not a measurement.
{"formula": "PaZrI6", "space_group": "P-31m", "property": "refractive index and optical absorption", "method": {"name": "r²SCAN+rVV10 by independent particles, moved to HSE06's gap, without excitons, local fields, phonons or spin–orbit coupling", "program": "dft", "known_error": "We have no test on magnets, and in our tests on 54 other crystals with direct gaps over 1.2 eV, it missed the refractive index measured below the gap by 3% on average."}, "notes": ["Spin–orbit coupling, which is left out, splits a partly filled f shell, and may change the gap and this spectrum markedly.", "The onsets share the error of HSE06's gap. We have no test on such magnets, and in our tests on four magnetic dioxides of actinides HSE06 missed the measured gap by 0.3 eV on average.", "The remaining notes are on the crystal's structure and ground state.", "Few compounds of Pa have been made, so a missing competing phase is likelier than usual.", "A partly filled 5f shell has several states in r²SCAN, and a calculation can end in one that is up to 0.1 eV per atom above the lowest, with another gap and another ranking of the magnetic orders.", "r²SCAN puts the filled 5f levels of protactinium too high and the empty ones too low, so the real gap may be much wider than r²SCAN's, as it was by 1.5 to 2 eV in our tests of three dioxides.", "With spin–orbit coupling a gap in r²SCAN+rVV10 is usually too narrow, so it needn't be nearer the real one than the gap without.", "r²SCAN+rVV10 can choose the wrong magnetic order, or give one to a crystal that really has none."], "caution": "Some of these results are doubtful; see the notes after them.", "values": {"refractive_index_at_long_wavelengths": 2.38, "electronic_permittivity": 5.76, "refractive_index_at_589_nm": 3.29, "refractive_index_at_589_nm_by_polarisation": {"across c": 2.3, "along c": 5.25}, "birefringence_at_long_wavelengths": 0.646, "birefringence_at_589_nm": 2.944, "abbe_number": null, "onset_of_direct_absorption_at_1_per_μm_eV": 1.63, "onset_above_band_gap_eV": 0.38, "onset_of_direct_absorption_at_10_per_μm_eV": 2.14, "direct_absorption_at_589_nm_per_μm": 2.8, "efficiency_of_an_ideal_solar_cell_0.5_μm_thick_by_direct_absorption_percent": 21.7}, "structure": {"cell": {"a": 7.405, "c": 6.937}, "sites": [["Pa", "1a", 0, 0, 0], ["Zr", "1b", 0, 0, 0.5], ["I", "6k", 0.3313, 0, 0.2668]], "relaxed_in": "r²SCAN+rVV10", "starting_structure": "a calculated one from the Alexandria database"}, "ground_state": {"method": "r²SCAN+rVV10", "program": "dft", "energy_above_hull_meV_per_atom": 0, "magnetic_order": "antiferromagnetic", "kind_of_order_is_decided_in_this_method": false}, "notes_on_the_results": {"notes": ["Every transition is moved up by 0.78 eV, which makes the least direct gap 1.25 eV, as in HSE06. That is also its band gap.", "The transition across r²SCAN+rVV10's least direct gap is forbidden or nearly so: its Kane energy 2|p|²/m is under 0.01 eV. The first transition at that point whose mean Kane energy is 1 eV or more lies 1.54 eV higher.", "Direct absorption that is under 1 per μm, but can still matter in a thick piece, begins at the least direct gap of 1.25 eV.", "Some polarisation reaches 1 per μm at 1.39 eV, but from 1.45 to 1.60 eV none does, and only at 2.35 eV do they all. By axis, it is first reached at 2.26 eV across c and 1.39 eV along c. In between, the strongest absorption falls back to 0.18 per μm, at 1.56 eV.", "Up to 8 eV, the mean ε₂, smoothed by 0.1 eV, has 6 peaks, of which the lowest in energy and the most prominent are 1.0 at 1.7 eV, 5.7 at 2.2 eV, 5.4 at 6.0 eV and 6.3 at 7.4 eV.", "Light of 589 nm lies above the direct gap, so the index there is the real part of a complex one, which we haven't tested and which can change fast with the wavelength. The mean index doesn't rise from 656 nm to 486, where it is 2.61 and 2.13, so it has no Abbe number.", "The mean indices, the absorption, its onsets and the efficiency are from n and k averaged over the three principal polarisations, whose permittivities are the eigenvalues of the complex tensor. The electronic permittivity is the mean of those eigenvalues in the static limit, and so needn't be the mean index squared. At 589 nm the three polarisations have indices of 2.30, 2.31 and 5.25, and coefficients 4πk/λ of 0.50, 0.56 and 7.4 per μm. Where the polarisations differ much, a real film or powder can be far from their mean, depending on its grains' size and orientation.", "Sunlight (AM1.5G) offers 37.5 mA/cm² above the band gap of 1.25 eV, of which a film 500 nm thick on a mirror, with no reflection at its front, absorbs 24.9. With only the radiative loss of a perfect absorber with that gap, a film's efficiency would be 21.7%. That is as uncertain as the absorption near the edge.", "The shift exceeds the gap that it corrects, so the strength of the absorption near the edge is uncertain. Where that absorption is strong, the index is uncertain too, even at long wavelengths. In a magnet one shift for all transitions is crude, and those within an ion's own shell, which colour many such crystals, are missing. Local fields would lower the index and the absorption most for light polarised perpendicular to its chains. With Pa, spin–orbit coupling could lower the edge by anything from almost nothing to about 1.2 eV, and no value from this spectrum is corrected for that. If p, d or f levels of Pa and I form a band edge, spin–orbit coupling mixes them, which can brighten a weak or forbidden transition, though not one that parity forbids, and can shrink the spread between polarisations. r²SCAN+rVV10 misplaces the f levels of Pa, so the transitions from or to them are unreliable.", "A weaker band lies below the main absorption, and the onset at 1 per μm may be either's.", "The remaining notes are on the crystal's structure and ground state.", "The crystal's relaxation began in space group C2/m with 8 atoms in the primitive cell, and ended within 0.03 Å of the higher symmetry of space group P-31m.", "The ground state's moments on protactinium are the spins alone, without the orbital moments that spin–orbit coupling brings. The real moments on protactinium, and their order, may be quite different, or they may vanish."]}, "run_times": {"this_property": ["HSE06 single point with band energies, 2 runs (16 atoms, 12 k-points, bands at 7 k-points, spin-polarised): 12 min each on 32 vCPUs (Intel Xeon).", "PBEsol+U single point, 2 runs (16 atoms, 6 k-points, spin-polarised): 38 s to 2.4 min each on 4 vCPUs (Intel Xeon).", "PBEsol+U single point (16 atoms, 6 k-points, spin-polarised): 3.4 min on 16 vCPUs (Intel Xeon).", "PBEsol+U search for the lowest filling of the orbitals (16 atoms, 6 k-points, spin-polarised, light settings): 7.2 min on 4 vCPUs (Intel Xeon).", "r²SCAN+rVV10 single point with independent-particle optics, 2 runs (16 atoms, 75 k-points, spin-polarised): 2.3 min (1 k-point for the optics, 57 empty bands) and 73 min (143 empty bands, k·p interpolation between the k-points) on 16 vCPUs.", "Together these used 35 vCPU-hours."]}}